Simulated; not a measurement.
{"formula": "BaFe2Ga3", "space_group": "Cmcm", "property": "magnetic ground state among collinear orders", "method": {"name": "r²SCAN", "program": "dft", "known_error": "On metals of V to Ni other than oxides and halides in our tests, it told rightly whether a magnet has a net moment or is an antiferromagnet in 82 of 96, made strong magnets' net moments 14% too large on average, and gave moments to 13 of 22 that have no magnetic order. Its competing phases and elements may have used any of our builds. Put on one zero, their energies agreed within 0.13 meV per atom in nine of ten, but about one magnetic run in fifty ended in another state."}, "notes": ["The moments are spins alone, and a site's is that within a sphere whose radius is about 0.4 of its atom's shortest bond.", "r²SCAN puts the magnetic metals Cr, Fe and Co too low in energy beside many of their compounds, so one that has been made can seem unstable, most of all where that element is among its competing phases.", "Plain r²SCAN's moments in the antiferromagnetic metals that we tested were about right where the measured ones are large, but 1 to 2 μB too high where those are about 2 μB or less. Plain r²SCAN also gives moments, small or large, to many metals that have no magnetic order."], "caution": "Some of these results are doubtful; see the notes after them.", "values": {"magnetic_order": "antiferromagnetic", "kind_of_order_is_decided_in_this_method": true, "net_moment_μB_per_formula_unit": 0.0, "site_moments_μB": {"Fe": [2.73, -2.73]}, "list_of_orders": [{"order": "the ground state's order (spins opposed in none of the Fe–Fe pairs at 2.53 Å, all at 4.29 Å and all at 4.37 Å)", "energy_meV_per_magnetic_atom": -82}, {"order": "spins opposed in none of the Fe–Fe pairs at 2.53 Å, all at 4.29 Å and none at 4.37 Å", "energy_meV_per_magnetic_atom": -69}, {"order": "spins opposed in none of the Fe–Fe pairs at 2.53 Å, half at 4.29 Å and all at 4.37 Å", "energy_meV_per_magnetic_atom": -58}, {"order": "spins opposed in none of the Fe–Fe pairs at 2.53 Å, none at 4.29 Å and all at 4.37 Å", "energy_meV_per_magnetic_atom": -26}, {"order": "parallel spins", "energy_meV_per_magnetic_atom": 0}, {"order": "spins opposed in all of the Fe–Fe pairs at 2.53 Å, all at 4.29 Å and all at 4.37 Å", "energy_meV_per_magnetic_atom": 174}]}, "structure": {"cell": {"a": 10.845, "b": 8.279, "c": 5.098}, "sites": [["Ba", "4c", 0, 0.1557, 0.25], ["Fe", "8e", 0.3011, 0, 0], ["Ga", "4c", 0, 0.5618, 0.25], ["Ga", "8g", 0.2053, 0.7689, 0.25]], "relaxed_in": "r²SCAN", "starting_structure": "a calculated one from the Alexandria database"}, "ground_state": {"method": "r²SCAN", "program": "dft", "energy_above_hull_meV_per_atom": 111}, "notes_on_the_results": {"notes": ["By their coarse meshes of k-points, the list's energies can be several meV off.", "Spins are parallel out to 2.55 Å, and opposed in all of the Fe–Fe pairs at 4.29 Å and in all at 4.31 Å. The spins form alternating (110) layers, 2.6 to 4.0 Å apart.", "This is the lowest state found from 18 collinear starts. The list's distances and energies, per Fe, are from rougher runs with fewer k-points, on the structure relaxed from parallel spins. With the two compared states relaxed and with the full k-points, this state lies 90 meV per Fe below parallel spins. The list leaves out further states, from −22 up."]}}